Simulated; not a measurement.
{"formula": "SmH2", "space_group": "Fm-3m", "property": "plasma frequency and Fermi velocity", "method": {"name": "r²SCAN", "program": "Our DFT code and BoltzTraP2 26.3.1", "known_error": "In our tests on 28 metals, its plasma frequencies missed the measured ones by 13% in the median and were mostly too high, most of all in the magnets Fe and FeSn, at 1.7 and 2.6 times the measured."}, "notes": ["BoltzTraP2 interpolated the bands from 165 irreducible k-points. The sums over the Fermi surface are at 300 K, without spin–orbit coupling. The plasma frequency is Drude's, unscreened. All electrons are taken to have one mean free path λ, which isn't calculated. Correlations that make electrons heavier are left out.", "The remaining notes are on the crystal's structure and ground state.", "Sm is calculated as trivalent, with its 4f electrons held in the core, so their moment and levels are left out. Its PAW file is pslibrary's, regenerated with an added f projector that was set by agreement with VASP."], "structure": {"cell": {"a": 5.372}, "sites": [["Sm", "4a", 0, 0, 0], ["H", "8c", 0.25, 0.25, 0.25]], "relaxed_in": "r²SCAN", "starting_structure": "a measured one from the Crystallography Open Database"}, "values": {"plasma_frequency_eV": 4.5, "rms_fermi_velocity_1e5_m_per_s": 6.52, "resistivity_times_mean_free_path_1e-16_ohm_m2": 16.0}, "ground_state": {"method": "r²SCAN", "program": "our DFT code", "energy_above_hull_meV_per_atom": 0, "magnetic_order_without_4f_moments": "none"}, "run_times": {"this_property": ["Our DFT code, r²SCAN single point with band energies, 3 runs (3 atoms, 11×11×11 k-mesh): from 3 s (bands at 72 k-points) to 4 s (bands at 320 k-points) on 4 vCPUs (AMD EPYC), summing to 10 s.", "BoltzTraP2, band interpolation and Boltzmann transport, 2 runs (3 atoms, 1 band): 5 s (72 irreducible k-points) and 5 s (165 irreducible k-points) on 4 vCPUs (Intel Xeon).", "Together these used 80 vCPU-seconds."]}}